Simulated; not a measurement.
{"formula": "Fr3Sr2F7", "space_group": "I4/mmm", "property": "relaxed structure and formation energy", "method": {"name": "r²SCAN", "program": "dft", "known_error": "On oxides and halides in our tests, it missed measured formation enthalpies by 0.07 eV per atom and volumes by 1% on average."}, "notes": ["A learned potential took the relaxation's first steps, and DFT finished it. No distortion of lower symmetry was looked for, except any that an order of spins or orbitals brings, so the crystal may be unstable against one.", "The values with spin–orbit coupling rest on a further run, with no atom moved. All the others leave it out.", "The hull is built from a list of measured and predicted phases of these elements, in the same method. Most of those were relaxed by a learned potential and then loosely by DFT, which in a few left the potential's cell as it was.", "A label such as Fr1 counts that element's sites, in the structure's order.", "Our list of phases has no other structure of this formula, so none was compared.", "Nearly all the compounds of Fr from which the hull is built are copies of like elements' compounds, so a missing competing phase is likelier than usual.", "Francium has no stable isotope, so this crystal is radioactive.", "The gap of a halide in r²SCAN is typically 25 to 35% too narrow, by our tests.", "With spin–orbit coupling a gap in r²SCAN is usually too narrow, so it needn't be nearer the real one than the gap without."], "values": {"formation_energy_eV_per_atom": -3.495, "energy_above_hull_meV_per_atom": 5, "band_gap_eV": 6.14, "gap_is_direct": false, "least_direct_gap_eV": 6.23, "density_g_per_cm3": 5.74, "volume_Å3_per_atom": 23.57, "magnetic_order": "none", "formation_energy_with_spin_orbit_eV_per_atom": -3.495, "band_gap_with_spin_orbit_eV": 6.03, "least_direct_gap_with_spin_orbit_eV": 6.07, "dimensions_of_bonding": 3, "is_polar": false, "nearest_neighbours_Å": {"Sr–F": 2.39, "Fr–F": 2.96}, "neighbours": {"Fr1": "12 F (8 at 3.37 and 4 at 3.38 Å) [FrF₁₂ cuboctahedron]", "Fr2": "9 F (1 at 2.96, 4 at 3.29 and 4 at 3.38 Å)", "Sr": "6 F (5 at 2.39 and 1 at 2.41 Å) [SrF₆ octahedron]", "F1": "2 Sr at 2.41 Å (180° apart) and 4 Fr at 3.38 Å", "F2": "1 Sr at 2.39 Å and 5 Fr (1 at 2.96 and 4 at 3.38 Å)", "F3": "2 Sr at 2.39 Å (179° apart) and 4 Fr (2 at 3.29 and 2 at 3.37 Å)"}, "lowest_mixture_of_other_formulas": [{"formula": "FrF", "space_group": "Fm-3m", "share_of_atoms": 0.5, "formation_energy_eV_per_atom": -2.761, "structure_is_by_analogy": true}, {"formula": "SrF2", "space_group": "Fm-3m", "share_of_atoms": 0.5, "formation_energy_eV_per_atom": -4.24, "structure_is_from": "the Materials Project"}], "energy_above_that_mixture_meV_per_atom": 5}, "structure": {"cell": {"a": 4.774, "c": 24.821}, "sites": [["Fr", "2a", 0, 0, 0], ["Fr", "4e", 0, 0, 0.1873], ["Sr", "4e", 0, 0, 0.403], ["F", "2b", 0, 0, 0.5], ["F", "4e", 0, 0, 0.3066], ["F", "8g", 0, 0.5, 0.0959]], "relaxed_in": "r²SCAN", "before_relaxation": {"source": "a guess, made by putting other elements into another crystal's structure, with its cell estimated from like compounds, by learned potentials and a fit to DFT's volumes", "space_group": "I4/mmm", "cell": {"a": 4.839, "c": 24.867}, "sites": [["Fr", "2a", 0, 0, 0], ["Fr", "4e", 0, 0, 0.1871], ["Sr", "4e", 0, 0, 0.4022], ["F", "2b", 0, 0, 0.5], ["F", "4e", 0, 0, 0.3046], ["F", "8g", 0, 0.5, 0.0962]]}}, "notes_on_the_results": {"notes": ["Through its 6 F, Sr shares corners with 5 Sr (Sr–F–Sr 179 to 180°). That count leaves out Fr.", "The formation energy is relative to bcc Fr (a calculated form, as the solid has never been made), fcc Sr (ferromagnetic in r²SCAN, unlike the real metal; the moments lower that metal by about 8 meV per Sr atom) and F₂ molecules.", "The relaxed crystal is itself among the listed phases, one built by analogy with a form of Cs₃Sr₂F₇.", "No moments survive from a start with parallel spins.", "The band gap is indirect, from the zone-boundary point k = (0.5, 0.5, 0) to Γ. The least direct gap lies at Γ. Here k is in the reciprocal axes of the conventional cell."]}, "run_times": {"relaxation_and_ground_state": ["The learned potential PET-MAD, first guess at the structure, which DFT may not use (12 atoms): 16 s on 4 vCPUs (Intel Xeon).", "r²SCAN single point, 3 runs (12 atoms): from 4 s (25 k-points) to 35 s (49 k-points, spin-polarised) on 4 vCPUs, summing to 59 s.", "r²SCAN relaxation (12 atoms, 49 k-points, 6 steps): 29 s on 4 vCPUs (AMD EPYC).", "r²SCAN single point with band energies, 2 runs (12 atoms, 49 k-points): 16 s (bands at 49 k-points) and 33 s (bands at 17 k-points) on 4 vCPUs.", "r²SCAN+SOC single point with band energies, 2 runs (12 atoms, 25 k-points): 21 s (bands at 8 k-points) and 3.5 min (with a search for the band edges over many further k-points) on 16 vCPUs.", "Together these used 72 vCPU-minutes."]}}